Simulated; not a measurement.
{"formula": "Ca4MgAg3", "space_group": "P4/mmm", "property": "relaxed structure and formation energy", "method": {"name": "r²SCAN", "program": "dft", "known_error": "On alloys and other crystals with few anions or none in our tests, it missed measured formation enthalpies by 0.05 eV per atom and volumes by 1.5% on average. Its competing phases and elements may have used any of our builds. Put on one zero, their energies agreed within 0.13 meV per atom in nine of ten, but about one magnetic run in fifty ended in another state."}, "notes": ["A learned potential took the relaxation's first steps, and DFT finished it. No distortion of lower symmetry was looked for, except any that an order of spins or orbitals brings, so the crystal may be unstable against one.", "The hull is built from a list of measured and predicted phases of these elements, in the same method. Most of those were relaxed by a learned potential and then loosely by DFT, which in a few left the potential's cell as it was.", "In our tests the cohesive energies of 22 transition metals missed by 0.4 eV per atom on average, and a compound carries its elements' errors in proportion.", "The states at the Fermi level are averaged over about 0.1 eV.", "A label such as Ag1 counts that element's sites, in the structure's order.", "The formation energy is relative to fcc Ca, hcp Mg and fcc Ag.", "Our list of phases has no other structure of this formula, so none was compared."], "values": {"formation_energy_eV_per_atom": -0.199, "energy_above_hull_meV_per_atom": 68, "cohesive_energy_eV_per_atom": 2.53, "band_gap_eV": 0.0, "states_at_fermi_level_per_eV_per_atom": 0.86, "unenhanced_sommerfeld_coefficient_mJ_per_K2_per_mol_of_atoms": 2.04, "density_g_per_cm3": 4.0, "volume_Å3_per_atom": 26.36, "magnetic_order": "none", "dimensions_of_bonding": 3, "is_polar": false, "nearest_neighbours_Å": {"Ca–Ag": 3.2, "Ca–Mg": 3.3}, "neighbours": {"Ca": "6 Ag (4 at 3.20 and 2 at 3.30 Å), 2 Mg at 3.30 Å and 5 Ca (1 at 3.63 and 4 at 3.73 Å)", "Mg": "8 Ca at 3.30 Å and 6 Ag (4 at 3.73 and 2 at 3.80 Å)", "Ag1": "8 Ca at 3.20 Å and 4 Ag at 3.73 Å", "Ag2": "8 Ca at 3.30 Å, 4 Mg at 3.73 Å and 2 Ag at 3.80 Å", "Ag3": "8 Ca at 3.20 Å and 6 Ag (4 at 3.73 and 2 at 3.80 Å)"}, "lowest_mixture_of_other_formulas": [{"formula": "Ca5Ag3", "space_group": "I4/mcm", "share_of_atoms": 0.5, "formation_energy_eV_per_atom": -0.257, "structure_is_from": "the Materials Project"}, {"formula": "CaMgAg", "space_group": "Pnma", "share_of_atoms": 0.375, "formation_energy_eV_per_atom": -0.267, "structure_is_from": "OQMD"}, {"formula": "CaAg", "space_group": "Cmcm", "share_of_atoms": 0.125, "formation_energy_eV_per_atom": -0.306, "structure_is_from": "the Materials Project"}], "energy_above_that_mixture_meV_per_atom": 68}, "structure": {"cell": {"a": 5.27, "c": 7.593}, "sites": [["Ca", "4i", 0, 0.5, 0.2608], ["Mg", "1a", 0, 0, 0], ["Ag", "1b", 0, 0, 0.5], ["Ag", "1c", 0.5, 0.5, 0], ["Ag", "1d", 0.5, 0.5, 0.5]], "relaxed_in": "r²SCAN", "before_relaxation": {"source": "a calculated one from the Alexandria database", "space_group": "P4/mmm", "cell": {"a": 5.306, "c": 7.616}, "sites": [["Ca", "4i", 0, 0.5, 0.2594], ["Mg", "1a", 0, 0, 0], ["Ag", "1b", 0, 0, 0.5], ["Ag", "1c", 0.5, 0.5, 0], ["Ag", "1d", 0.5, 0.5, 0.5]]}}, "notes_on_the_results": {"notes": ["No lower state came from starting with parallel spins."]}, "run_times": {"relaxation_and_ground_state": ["The learned potential PET-MAD, first guess at the structure, which DFT may not use (8 atoms): 12 s on 4 vCPUs (Intel Xeon).", "r²SCAN single point, 5 runs (8 atoms): from 7 s (150 k-points, light settings) to 17 s (400 k-points) on 4 vCPUs (AMD EPYC), summing to 65 s.", "r²SCAN relaxation (8 atoms, 245 k-points, 4 steps): 9 s on 16 vCPUs (AMD EPYC).", "r²SCAN single point with band energies (8 atoms, 216 k-points, bands at 123 k-points): 15 s on 16 vCPUs (AMD EPYC).", "Together these used 12 vCPU-minutes."]}}